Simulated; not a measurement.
{"formula": "YAl3(BO3)4", "space_group": "R32", "property": "Bader charges", "method": {"name": "r²SCAN, with Bader's analysis of the density", "program": "our DFT code", "known_error": "In our tests on over 100 crystals, our DFT code's and VASP's mean charges of an element differed by 0.01 e in the median, and by about 0.3 e at most, in perchlorates, where our DFT code's match a calculation with all the electrons."}, "notes": ["A Bader charge is not an oxidation state: in a salt it's usually smaller, and in an alloy it also counts how the atoms share the space.", "Our own script averages the atoms' charges, and gives any maximum of the density on a bond between two like atoms of a non-metal or metalloid to those atoms.", "The remaining notes are on the crystal's structure and ground state.", "The gap in r²SCAN is typically 20 to 30% too narrow, by our tests."], "structure": {"cell": {"a": 9.286, "c": 7.224}, "sites": [["Y", "3a", 0, 0, 0], ["Al", "9d", 0.4441, 0, 0], ["B", "3b", 0, 0, 0.5], ["B", "9e", 0.557, 0, 0.5], ["O", "9e", 0.1488, 0, 0.5], ["O", "9e", 0.4087, 0, 0.5], ["O", "18f", 0.0332, 0.816, 0.1881]], "relaxed_in": "r²SCAN", "starting_structure": "a calculated one from the Materials Project"}, "values": {"mean_charges_e": {"Y": 2.32, "Al": 2.61, "B": 2.43, "O": -1.66}, "mean_basin_volumes_Å3": {"Y": 12.4, "Al": 3.2, "B": 1.4, "O": 12.7}}, "ground_state": {"method": "r²SCAN", "program": "our DFT code", "energy_above_hull_meV_per_atom": 0, "magnetic_order": "none"}, "run_times": {"this_property": ["Our DFT code, r²SCAN single point with Bader charges (20 atoms, 208 k-points): 34 s on 4 vCPUs (Intel Xeon)."]}}